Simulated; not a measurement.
{"formula": "Fe4Rh", "space_group": "I4/m", "property": "magnetic moments under pressure", "method": {"name": "r²SCAN, from cells of slightly less and more volume with the shape and atoms relaxed, at 0 K", "program": "dft", "known_error": "In our tests of r²SCAN on three strongly magnetic metals, the net moment's fall with pressure was within 12% of the measured one in two of them, but three times too small in YFe₂, and in 29 crystals whose d ln m/d ln V was 1 or more, another meta-GGA found no magnetic order in half, and typically differed by a factor of two in the rest."}, "notes": ["The remaining notes are on the crystal's structure and ground state.", "r²SCAN puts the magnetic metals Cr, Fe and Co too low in energy beside many of their compounds, so one that has been made can seem unstable, most of all where that element is among its competing phases.", "r²SCAN can give a metal moments that are too large, or that the real one lacks, and can choose the wrong order."], "caution": "The crystal's structure or ground state is in some doubt; see the notes after the results.", "values": {"log_moment_slope_with_log_volume": 0.48, "hydrostatic_bulk_modulus_GPa": 191}, "structure": {"cell": {"a": 6.52, "c": 2.912}, "sites": [["Fe", "8h", 0.1953, 0.3984, 0], ["Rh", "2a", 0, 0, 0]], "relaxed_in": "r²SCAN", "starting_structure": "a calculated one from the Alexandria database"}, "ground_state": {"method": "r²SCAN", "program": "dft", "energy_above_hull_meV_per_atom": 7, "magnetic_order": "ferromagnetic"}, "notes_on_the_results": {"notes": ["With 2% less and more volume (steps of 0.02 in ln V), and the shape and atoms relaxed, in the same magnetic order, the pressure changes by +4.02 and −3.62 GPa, which is a bulk modulus of 191 GPa. Each 1% of volume changes a by 0.34% and c by 0.32%.", "The integral of the spin density's size, which is 2.70 μB per atom, changes by −0.95% when squeezed and by +0.98% when stretched, so d ln m/d ln V is 0.48. The net moment changes by −0.085 and +0.091 μB per formula unit.", "The remaining notes are on the crystal's structure and ground state.", "The ground state leaves out spin–orbit coupling, which is strong on Rh, and can change or remove the moments, and with them the order and any gap."]}, "run_times": {"this_property": ["r²SCAN relaxation in a fixed cell, 7 runs (5 atoms, 1,536 k-points, spin-polarised): from 10 s to 16 s (both of those: 3 steps) on 16 vCPUs (AMD EPYC), summing to 94 s."]}}